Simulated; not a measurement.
{"formula": "Eu2Zn2O2SeS", "space_group": "P3m1", "property": "magnetic ordering temperature, exchange couplings and magnons", "method": {"name": "r²SCAN+U (U = 5.4 eV on Eu) linear response, with a classical Monte Carlo", "program": "The DFT code and UppASD 6.0.2"}, "notes": ["These values belong to the calculated collinear order, which may well not be the real one, and another order would have others.", "The spins are turned slightly, with all the electrons free to relax, and the energy is mapped on E = −Σ J e·e over pairs of unit vectors, so a positive J favours parallel spins.", "The magnons are from linear spin-wave theory without anisotropy.", "The Curie–Weiss temperature is much rougher than an ordering temperature, and can have the wrong sign where couplings compete.", "A coupling's neighbours are the number of such pairs that an atom of its first site has, on average.", "An element's sites are numbered as they come in the structure.", "The remaining notes are on the crystal's structure and ground state.", "r²SCAN can make the volume of a compound of divalent Eu 5% too small.", "r²SCAN can choose the wrong magnetic order in a metal."], "caution": "The crystal's structure or ground state is in some doubt; see the notes after the results.", "values": {"curie_temperature_K": 15, "mean_field_temperature_K": 20, "curie_weiss_temperature_K": 20, "model_keeps_the_order": true, "magnon_bandwidth_meV": 2.2, "spin_wave_stiffness_meV_Å2": 5.4, "exchange_stiffness_pJ_per_m": 0.19, "mean_spins_with_what_they_induce_μB": {"Eu1": 7.0, "Eu2": 7.0}, "chief_couplings": [{"pair": "Eu1–Eu1", "distance_Å": 3.94, "neighbours": 6, "J_meV": 0.58}, {"pair": "Eu2–Eu2", "distance_Å": 3.94, "neighbours": 6, "J_meV": 0.75}, {"pair": "Eu1–Eu2", "distance_Å": 6.04, "neighbours": 3, "J_meV": 0.15}, {"pair": "Eu1–Eu2", "distance_Å": 6.37, "neighbours": 3, "J_meV": 0.14}]}, "structure": {"cell": {"a": 3.936, "c": 11.543}, "sites": [["Eu", "1a", 0, 0, 0], ["Eu", "1b", "1/3", "2/3", 0.4848], ["Zn", "1c", "2/3", "1/3", 0.2596], ["Zn", "1c", "2/3", "1/3", 0.773], ["O", "1c", "2/3", "1/3", 0.4247], ["O", "1c", "2/3", "1/3", 0.9379], ["Se", "1a", 0, 0, 0.6894], ["S", "1b", "1/3", "2/3", 0.1917]], "relaxed_in": "r²SCAN", "starting_structure": "a calculated one from the Open Quantum Materials Database"}, "ground_state": {"method": "r²SCAN", "program": "dft", "energy_above_hull_meV_per_atom": 27, "magnetic_order": "ferromagnetic", "kind_of_order_is_decided_in_this_method": false}, "notes_on_the_results": {"notes": ["Europium's couplings are weak, so they can be sensitive to the PAW data, to the U, and to the orbitals on which that acts, which here are orthogonalised pseudo-atomic ones.", "In this calculation it is an insulator.", "All of one atom's couplings add up to: Eu1 +4.63, Eu2 +5.68 meV. The model fades them out between 7 and 14 Å, and each sum is of the faded ones, though the chief couplings are given whole.", "In the model this order is stable against every small turn, so no spiral, canting or other order lies lower.", "The response is on a k-mesh of 144 points, with a smearing of 0.05 eV.", "The remaining notes are on the crystal's structure and ground state.", "The magnetic order is undecided, since the lowest states are too close to rank with confidence.", "r²SCAN puts europium's filled 4f states too high, which often closes a gap, and then makes its magnetic order unreliable. In that functional the crystal's electrons nearly fill whole bands, so the real one may well be a semiconductor."]}, "run_times": {"this_property": ["r²SCAN+U single point (8 atoms, 144 k-points, spin-polarised, light settings): 21 s on 4 vCPUs (Intel Xeon).", "r²SCAN+U single point with exchange couplings (8 atoms, 144 k-points, spin-polarised): 6.7 min on 4 vCPUs (Intel Xeon).", "UppASD, classical Heisenberg Monte Carlo temperature scan with the model's ground state and spin waves (2 spins and 164 couplings per cell, supercells of some thousands of spins): 2.1 min on 2 vCPUs (Intel Xeon).", "Together these used 32 vCPU-minutes."]}}